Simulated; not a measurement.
{"defect": "a vacancy of O", "place": "5.3 Å into the amorphous SiO₂ from interface 1, 4H-SiC(11-20) under nitrided SiO₂", "stack": "nitrided SiO₂ on 4H-SiC(11-20)", "series": ["the O vacancy in a stack of nitrided SiO₂ on 4H-SiC(11-20), by its depth at interface 1, 4H-SiC(11-20) under nitrided SiO₂"], "model": "The clean cell has 251 atoms and is 10.7 × 10.1 Å in the plane. It repeats 15 Å of 4H-SiC and 12 Å of amorphous SiO₂, with no vacuum. In the plane the 4H-SiC has r²SCAN's lattice constant (a = 3.078 Å). The film is one small, fully bonded network of about 2.3 g/cm³, which stands in for the glass. Each face has seven Si–O and one C–Si bonds to the film, with six threefold N atoms in place of C. The cell is one of 48 networks that were annealed by switching bonds under a model of springs, with four H atoms on chosen sorts of site. The learned potential PET-MAD relaxed the lowest, and r²SCAN chose among eight for a low energy, a clean gap, a small field in the channel and a usual density. The cell was aged until 47 anneals and pushes with PET-MAD proposed nothing that r²SCAN put 0.01 eV lower. r²SCAN then relaxed its atoms and its period. A real interface has many local structures, and this is only one.", "method": "Plane-wave PAW DFT in our DFT code, with waves that fade out about a cutoff of 510 eV and end at 561, the one k-point (¼, ¼, ¼) and 0.01 eV of Gaussian smearing. The meta-GGA r²SCAN and the screened hybrid HSE06 each relaxed all the atoms, at a fixed lattice. The learned potential PET-MAD, which knows no charge, relaxed 48 starts near this site and proposed 12 forms. Rough neutral single points, and then the relaxed states' orbitals, suggested which charges could be stable with the Fermi level between about -1.6 and 4.7 eV on HSE06's scale below. No charge past ±4 was tried, nor past ±2 in a cell that differs from the clean one only by an O atom or an added H. r²SCAN relaxed the likeliest forms, and some that were built by rule, with the charge +2, +1 or 0. In each charge that it held, it also relaxed any new form among the lowest two that another learned potential found from those forms and 32 or more distortions. That search had two rounds, whose starts and forms are counted together, repeats included. The second had more and other distortions, and handed up to twice as many forms to r²SCAN. HSE06 relaxed the lowest of them and further starts, with the charge +2, +1 or 0. Each charge's lowest state was then solved again, in every functional, with a free spin and a search for lower electronic states. A charge counts only if it stays at the defect. Its periodic images are removed by this study's own solution of Komsa and Pasquarello's model, with a Gaussian charge and a fitted dipole between layers of calculated permittivity, lined up at the far atoms. As a check, HSE06 relaxed each state again in a cell of twice the area, without that search. A layer's band edges are calculated apart, in the same functional on a k-mesh, and lined up by the potential at its inner atoms. They are the bulk material's, and lack a thin layer's confinement, though a monolayer's are those of the lone sheet. A crystal's have r²SCAN's shift from spin–orbit coupling, which nothing else has, and a glass's lie in the tails of its bands. No energy has vibrations or temperature.", "known_errors": "Against 10 measured levels of dangling bonds at Si and SiC under SiO₂, HSE06 was 0.58 eV off on average (28% of the gap). That failed our check, as it did no better between like cases than predicting no change. On Si its +1/0 levels were on average 0.31 eV too low (28%), and its 0/−1 levels 0.13 eV too high (12%). On SiC those of a C adatom over a second-layer C, which may not be the measured centre, were 2.01 eV too high (62%). On the hollow site, which was tried afterwards, its +1/0 level was 0.43 eV too low (13%), and its 0/−1 level 0.92 eV too high (28%). Against 46 measured levels of main-group defects in bulk crystals, placed in the middle of such stacks' channels, HSE06 gave a value for 43, and was 0.13 eV off on average (7% of the gap). That missed our marks, but beat predicting no change between like cases. Against 24 measured levels of transition metals placed likewise, HSE06 was 0.18 eV off on average (13% of the gap). That passed our check. Against 9 measured levels in insulators, which are less surely assigned, HSE06 gave a value for 7, and was 0.54 eV off on average (8% of the insulator's calculated gap), mostly too low. That missed our marks, but beat predicting no change between like cases. Against 36 measured valence offsets at insulators, HSE06 was 0.73 eV off on average (36% of their size), mostly too low. That missed our marks, but beat predicting no change between like cases. HSE06's isotropic hyperfine couplings were a median of 22% from 9 measured ones. That missed our marks, but beat predicting no change between like cases. A 4×4 k-mesh moved r²SCAN's formation energies of seven defects by up to 0.03 eV (about 1%) in a stack on Si that is 12 Å wide, and a Si vacancy's by 0.18 eV (about 5%) in one of 11 Å. The search for forms had one round unless the method says two, and it can miss a lower one, above all in a glass. After one round, a harder search put some charge over 0.1 eV lower in r²SCAN in 18 of 70 random defects, by 0.55 eV on average (19% of those formation energies) and up to 1.3. After two, a third round did so in 8 of 50 others, by 0.47 eV on average (23% of those formation energies) and up to 1.0. A state with fewer than two unpaired electrons had our DFT code's light search for lower electronic states, and its standard one lowered none of 180 such states. In 139 defects, VASP's r²SCAN levels on the same structures differed by 0.02 eV on average (0.8% of the first layer's HSE06 gap).", "notes": ["The defect may have further levels in its own layer's wider gap, since a charge whose orbital lies in the bands of 4H-SiC can't be kept on it here.", "At a level outside the gap of 4H-SiC, one of the two charges would in time give its carrier to those bands. It stays at the defect here, since this thin cell's gap is wider or its own atoms hold it."], "conventions": "Edges, levels and orbitals count from each functional's own valence edge of 4H-SiC, where that layer comes nearest to the defect. A formation energy has the Fermi level there, and exchanges atoms with O₂ molecules. Atoms keep their numbers in the clean stack. The near atoms' places count from the defect's centre, with z across the layers. Each is at its periodic image nearest that, so a bond may cross the cell's edge. An IAO charge is an atom's charge in our DFT code's intrinsic atomic orbitals. A distortion includes any shift of whole layers against each other, which so small a cell can exaggerate.", "the_site_in_the_clean_stack_in_HSE06": {"atoms": [{"atom": "O221", "bonds_angstrom": ["Si 1.606", "Si 1.619"], "bond_angles_degrees": [141.3], "iao_charge": -0.91}], "distances_between_its_neighbours_angstrom": [3.04]}, "band_edges_eV": {"HSE06": {"4H-SiC": {"valence": 0.0, "conduction": 3.13}, "amorphous SiO₂": {"valence": -2.56, "conduction": 4.91}}, "HISS": {"4H-SiC": {"valence": 0.0, "conduction": 3.67}, "amorphous SiO₂": {"valence": -2.94, "conduction": 5.6}}, "TASK": {"4H-SiC": {"valence": 0.0, "conduction": 2.96}, "amorphous SiO₂": {"valence": -2.39, "conduction": 6.11}}, "r²SCAN": {"4H-SiC": {"valence": 0.0, "conduction": 2.6}, "amorphous SiO₂": {"valence": -2.14, "conduction": 4.22}}, "G₀W₀ from HSE06, in the bulk crystal, on HSE06's scale, with no like correction to the defect's levels": {"known_error": "G₀W₀'s edges aren't shown to be better than the hybrids'. It has no vertex terms or vibrations, its gap of Si is 1.41 eV, or 26% over the 1.12 measured at room temperature, and a start from r²SCAN made seven crystals' gaps 6 to 15% narrower.", "4H-SiC": {"valence": -0.68, "conduction": 3.01}}}, "lowest held charges as the Fermi level rises through the gap of 4H-SiC": {"HSE06": ["0"], "HISS": ["0"], "TASK": ["0"], "r²SCAN": ["0"]}, "charge_transition_levels": [{"charges": "+2/+1", "eV": {"HSE06": 0.13, "HISS": 0.32, "TASK": -0.53, "r²SCAN": -0.46}, "against 4H-SiC": {"in the gap": ["HSE06", "HISS"], "under the valence edge": ["TASK", "r²SCAN"]}, "in_HSE06": {"both_charges_can_be_the_lowest": false, "mass_weighted_distortion_angstrom_root_u": 5.5, "note": "The two charges differ in their bonds, so the distortion and any relaxation energy include that rebonding, which may have a barrier.", "from the edges of 4H-SiC, eV": {"over_valence": 0.13, "under_conduction": 3.01}, "from the edges of amorphous SiO₂, eV": {"over_valence": 2.69, "under_conduction": 4.78}, "at the fixed atoms of charge +2": {"vertical_level_eV": 3.74, "relaxation_energy_eV": 3.62}, "eV in a cell of twice the area": 0.15}}, {"charges": "+2/0", "eV": {"HSE06": -0.38, "HISS": -0.12, "TASK": -0.86, "r²SCAN": -0.87}, "against 4H-SiC": {"under the valence edge": ["HSE06", "HISS", "TASK", "r²SCAN"]}, "in_HSE06": {"both_charges_can_be_the_lowest": true, "mass_weighted_distortion_angstrom_root_u": 11.6, "note": "The two charges differ in their bonds, so the distortion and any relaxation energy include that rebonding, which may have a barrier.", "from the edges of 4H-SiC, eV": {"over_valence": -0.38, "under_conduction": 3.51}, "from the edges of amorphous SiO₂, eV": {"over_valence": 2.18, "under_conduction": 5.29}, "eV in a cell of twice the area": -0.32}}, {"charges": "+1/0", "eV": {"HSE06": -0.88, "HISS": -0.55, "TASK": -1.19, "r²SCAN": -1.28}, "against 4H-SiC": {"under the valence edge": ["HSE06", "HISS", "TASK", "r²SCAN"]}, "in_HSE06": {"both_charges_can_be_the_lowest": false, "mass_weighted_distortion_angstrom_root_u": 9.6, "note": "The two charges differ in their bonds, so the distortion and any relaxation energy include that rebonding, which may have a barrier.", "from the edges of 4H-SiC, eV": {"over_valence": -0.88, "under_conduction": 4.02}, "from the edges of amorphous SiO₂, eV": {"over_valence": 1.68, "under_conduction": 5.79}, "at the fixed atoms of charge +1": {"vertical_level_eV": 3.38, "relaxation_energy_eV": 4.27}, "eV in a cell of twice the area": -0.79}}], "U = E(q+1) + E(q−1) − 2E(q), in eV, by q": {"+1": {"HSE06": -1.01, "HISS": -0.88, "TASK": -0.66, "r²SCAN": -0.82}}, "charge_states": [{"charge": "+2", "formation_energy_eV": {"HSE06": 6.43, "HISS": 6.31, "r²SCAN": 7.6}, "in_HSE06": {"net_spin_moment_mu_B": 0, "atoms": [{"atom": "Si181", "bonds_angstrom": {"O249": 1.566, "O248": 1.608, "O241": 1.612, "O238": 1.868}, "bond_angles_degrees": [85.8, 86.8, 114.9, 116.0, 116.5, 125.8], "iao_charge": 1.84, "iao_charge_in_the_clean_stack": 1.84}, {"atom": "Si165", "bonds_angstrom": {"O211": 1.56, "O247": 1.581, "O205": 1.619, "O195": 1.787}, "bond_angles_degrees": [87.5, 102.2, 109.4, 115.7, 117.2, 120.2], "iao_charge": 1.85, "iao_charge_in_the_clean_stack": 1.85}], "distances_across_the_defect_angstrom": {"Si181–Si165": 4.68}, "new_bonds_angstrom": {"Si165–O195": 1.79, "Si181–O238": 1.87}, "largest_move_of_a_host_atom_angstrom": {"within 5 Å": 1.06, "beyond": 0.24}, "localised_orbitals": [{"eV": 3.31, "spin": "both", "filling": 0.0, "share_on_the_near_atoms": 0.74, "largest_shares": {"Si181": 0.23, "O241": 0.1, "O248": 0.09, "O249": 0.07}}], "included_correction_for_periodic_images_eV": 0.52, "near_atoms_angstrom": {"Si181": [-1.58, -1.5, 0.4], "O241": [-1.05, -1.71, -1.11], "O248": [-2.43, -0.24, 0.93], "O211": [2.14, 1.52, -0.4], "Si165": [1.6, 1.12, -1.81], "O205": [1.6, -0.47, -2.14], "O249": [-0.86, -2.33, 1.51], "O247": [0.28, 1.78, -2.37], "O208": [2.51, 0.69, 2.01], "O234": [-2.38, 1.36, -2.05], "Si182": [2.79, 1.93, 1.04], "O204": [-0.6, 3.13, 1.97], "Si186": [-1.24, 2.2, -2.87], "O238": [-3.2, -2.2, -0.23], "Si187": [-3.93, -0.81, 0.48], "O236": [1.98, 3.26, 1.39], "Si171": [2.82, -0.47, -3.2], "O195": [3.07, 1.24, -2.82], "Si178": [-1.64, -2.87, 2.87]}}, "change of HSE06's formation energy in a cell of twice the area, eV": -0.12, "higher_forms_without_the_electronic_search": {"r²SCAN": [{"eV_higher": 0.13, "net_spin_moment_mu_B": 0, "new_bonds_angstrom": {"Si165–O195": 1.78}}]}}, {"charge": "+1", "formation_energy_eV": {"HSE06": 6.56, "HISS": 6.63, "r²SCAN": 7.13}, "in_HSE06": {"net_spin_moment_mu_B": 1, "atoms": [{"atom": "Si181", "bonds_angstrom": {"O249": 1.624, "O248": 1.633, "O241": 1.64}, "bond_angles_degrees": [104.3, 107.1, 110.8], "iao_charge": 1.39, "iao_charge_in_the_clean_stack": 1.84}, {"atom": "Si165", "bonds_angstrom": {"O211": 1.559, "O247": 1.581, "O205": 1.62, "O195": 1.804}, "bond_angles_degrees": [86.9, 100.2, 109.8, 116.1, 116.3, 121.9], "iao_charge": 1.85, "iao_charge_in_the_clean_stack": 1.85}], "distances_across_the_defect_angstrom": {"Si181–Si165": 4.08}, "new_bonds_angstrom": {"Si165–O195": 1.8}, "largest_move_of_a_host_atom_angstrom": {"within 5 Å": 1.02, "beyond": 0.25}, "hirshfeld_spins": {"Si181": 0.71}, "hyperfine_couplings_MHz": [{"atom": "Si181", "isotope": "Si-29", "isotropic": -1153.7, "principal_values": [-1274.5, -1093.5, -1093.1]}, {"atom": "O241", "isotope": "O-17", "isotropic": -95.2, "principal_values": [-111.1, -87.9, -86.6]}, {"atom": "O249", "isotope": "O-17", "isotropic": -75.6, "principal_values": [-94.3, -66.6, -65.8]}, {"atom": "O248", "isotope": "O-17", "isotropic": -73.6, "principal_values": [-88.7, -66.5, -65.7]}], "localised_orbitals": [{"eV": -0.7, "spin": "up", "filling": 1.0, "share_on_the_near_atoms": 0.95, "largest_shares": {"Si181": 0.64}}, {"eV": 2.75, "spin": "down", "filling": 0.0, "share_on_the_near_atoms": 0.95, "largest_shares": {"Si181": 0.59}}], "included_correction_for_periodic_images_eV": 0.08, "near_atoms_angstrom": {"Si181": [-1.07, -1.12, 0.4], "O241": [-1.28, -1.74, -1.1], "Si165": [1.58, 1.09, -1.79], "O211": [2.19, 1.48, -0.41], "O205": [1.57, -0.49, -2.14], "O248": [-2.5, -0.51, 0.88], "O249": [-0.75, -2.3, 1.47], "O247": [0.27, 1.77, -2.35], "O208": [2.53, 0.7, 2.03], "O234": [-2.39, 1.39, -2.03], "Si182": [2.8, 1.93, 1.04], "O204": [-0.6, 3.14, 1.97], "Si186": [-1.25, 2.22, -2.84], "O236": [1.96, 3.25, 1.34], "Si187": [-3.96, -1.01, 0.35], "Si178": [-1.61, -2.79, 2.75], "Si171": [2.8, -0.5, -3.19], "O195": [3.05, 1.21, -2.83]}}, "change of HSE06's formation energy in a cell of twice the area, eV": -0.09}, {"charge": "0", "formation_energy_eV": {"HSE06": 5.68, "HISS": 6.07, "r²SCAN": 5.85}, "in_HSE06": {"net_spin_moment_mu_B": 0, "atoms": [{"atom": "Si181", "bonds_angstrom": {"O241": 1.632, "O248": 1.644, "O249": 1.648, "Si165": 2.468}, "bond_angles_degrees": [91.8, 100.1, 106.9, 108.6, 121.0, 126.4], "iao_charge": 1.36, "iao_charge_in_the_clean_stack": 1.84}, {"atom": "Si165", "bonds_angstrom": {"O211": 1.623, "O205": 1.625, "O247": 1.637, "Si181": 2.468}, "bond_angles_degrees": [102.7, 104.1, 105.3, 108.9, 110.9, 122.8], "iao_charge": 1.42, "iao_charge_in_the_clean_stack": 1.85}], "distances_across_the_defect_angstrom": {"Si181–Si165": 2.47}, "new_bonds_angstrom": {"Si165–Si181": 2.47}, "largest_move_of_a_host_atom_angstrom": {"within 5 Å": 0.42, "beyond": 0.19}, "localised_orbitals": [{"eV": -2.06, "spin": "both", "filling": 1.0, "share_on_the_near_atoms": 0.42, "largest_shares": {"Si181": 0.12, "Si165": 0.1, "O211": 0.05, "O247": 0.04}}], "included_correction_for_periodic_images_eV": 0.0, "near_atoms_angstrom": {"Si165": [0.71, 0.31, -1.06], "Si181": [-0.98, -1.07, 0.09], "O211": [1.87, 1.13, -0.27], "O248": [-2.41, -0.42, 0.58], "O247": [0.01, 1.31, -2.15], "O249": [-0.71, -2.13, 1.32], "O205": [1.54, -0.72, -2.01], "O241": [-1.29, -1.91, -1.27], "Si182": [2.69, 1.79, 0.96], "O208": [2.52, 0.7, 2.13], "O234": [-2.51, 1.25, -2.01], "Si186": [-1.31, 2.0, -2.78], "O204": [-0.58, 3.15, 1.98], "O236": [1.94, 3.18, 1.22], "Si187": [-3.9, -1.01, 0.28], "Si178": [-1.56, -2.73, 2.57], "Si171": [2.73, -0.34, -3.03]}}, "change of HSE06's formation energy in a cell of twice the area, eV": 0.01}], "to_add_to_HSE06's_formation_energies_eV": {"with O from amorphous SiO₂ that is in equilibrium with the element Si": -4.29}, "agreement_of_the_functionals": {"formation_energies_of_one_sign": "3 of 3"}, "run_times": ["r²SCAN relaxation in our DFT code, 13 runs (250 to 251 atoms): 35 to 694 s each on 16 vCPUs (AMD EPYC, AMD EPYC 9755, Intel Xeon, Intel Xeon 6975P-C).", "search of the defect's forms with the learned potential PET-MAD, 2 runs (250 atoms): 274 to 364 s each on 16 vCPUs (AMD EPYC).", "r²SCAN single point with a search for lower states in our DFT code, 4 runs (250 to 251 atoms): 76 to 260 s each on 16 vCPUs (AMD EPYC, Intel Xeon).", "r²SCAN rough single points on the proposed forms in our DFT code, 2 runs (250 atoms): 56 to 120 s each on 16 vCPUs (Intel Xeon).", "relaxations with a learned potential, and not DFT, 6 runs (250 atoms): 4 to 13 s each on one shared H100.", "HSE06 relaxation in our DFT code, 4 runs (250 to 251 atoms): 199 to 603 s each on 16 vCPUs (AMD EPYC, Intel Xeon, Intel Xeon 6975P-C).", "HSE06 single point with a search for lower states in our DFT code (251 atoms): 25 s on one H200.", "HSE06 single point with a search for lower states in our DFT code, 4 runs (250 atoms): 702 to 4,165 s each on 16 vCPUs (AMD EPYC, Intel Xeon).", "HISS single point with a search for lower states in our DFT code, 3 runs (250 atoms): 992 to 1,248 s each on 16 vCPUs (AMD EPYC, Intel Xeon).", "HISS single point with a search for lower states in our DFT code (251 atoms): 45 s on one H200.", "TASK single point with a search for lower states in our DFT code, 4 runs (250 to 251 atoms): 71 to 198 s each on 16 vCPUs (AMD EPYC, Intel Xeon).", "HSE06 single point with a search for lower states in our DFT code (250 atoms): 91 s on one H100.", "HSE06 relaxation in our DFT code (502 atoms): 31 s on one H200.", "HSE06 relaxation in our DFT code, 2 runs (501 atoms): 507 to 560 s each on 32 vCPUs (AMD EPYC).", "HSE06 relaxation in our DFT code (501 atoms): 51 s on one H100."]}